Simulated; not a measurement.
{"formula": "TlFe(CO3)2", "space_group": "R-3", "property": "Bader charges", "method": {"name": "r²SCAN+U (U = 2.5 eV on Fe), with Bader's analysis of the density", "program": "our DFT code", "known_error": "In our tests on over 100 crystals, our DFT code's and VASP's mean charges of an element differed by 0.01 e in the median, and by about 0.3 e at most, in perchlorates, where our DFT code's match a calculation with all the electrons."}, "notes": ["A Bader charge is not an oxidation state: in a salt it's usually smaller, and in an alloy it also counts how the atoms share the space.", "Our own script averages the atoms' charges, and gives any maximum of the density on a bond between two like atoms of a non-metal or metalloid to those atoms.", "The values leave out spin–orbit coupling.", "The remaining notes are on the crystal's structure and ground state.", "A non-collinear magnetic order, of which none was calculated, may be lower.", "In our tests on oxides, the gap in r²SCAN with a U missed measured ones by 0.5 eV on average, and was about as often too wide as too narrow.", "r²SCAN+U can choose the wrong magnetic order, or give one to a crystal that really has none."], "values": {"mean_charges_e": {"Tl": 0.87, "Fe": 2.04, "C": 2.38, "O": -1.28}, "mean_basin_volumes_Å3": {"Tl": 30.1, "Fe": 7.6, "C": 3.2, "O": 14.2}}, "structure": {"cell": {"a": 4.849, "c": 19.102}, "sites": [["Tl", "3a", 0, 0, 0], ["Fe", "3b", 0, 0, 0.5], ["C", "6c", 0, 0, 0.2256], ["O", "18f", 0.0453, 0.4341, 0.8941]], "relaxed_in": "r²SCAN+U (U = 2.5 eV on Fe)", "starting_structure": "a guess, made by putting other elements into another crystal's structure, and relaxing or resizing it with learned potentials"}, "ground_state": {"method": "r²SCAN+U", "program": "our DFT code", "energy_above_hull_meV_per_atom": 0, "magnetic_order": "antiferromagnetic"}, "run_times": {"this_property": ["Our DFT code, r²SCAN+U single point with Bader charges (20 atoms, 196 k-points, spin-polarised): 51 s on 16 vCPUs (Intel Xeon)."]}}